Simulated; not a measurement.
{"formula": "PO2F", "space_group": "P2_12_12_1", "property": "second-order optical susceptibility", "method": {"name": "r²SCAN perturbation theory to third order, for the electrons at low frequency with the ions held, on the structure from r²SCAN+rVV10", "program": "The DFT code, with our own scripts for the figures over directions", "known_error": "In our tests on 17 crystals with gaps over 1.5 eV in r²SCAN, a main entry was typically 15% from the one measured with infrared light and at worst 3 times it, in NaNO₂, and small entries were far rougher."}, "notes": ["The response has local fields but no excitons, and keeps r²SCAN's own gap, which is about 6.5 eV on its k-mesh, though a mesh can miss the band edges.", "d is half of χ⁽²⁾, in Voigt's notation with x, y and z along a, b and c. Symmetry, and Kleinman's at low frequency, gives the entries that aren't listed, and all change sign in the inverted crystal.", "A powder's d is Kurtz and Perry's root mean square over orientations, which ignores phase matching. The largest d is a size, without its sign.", "Miller's ratio is the powder's d over the cube of the mean linear susceptibility.", "The remaining notes are on the crystal's structure and ground state.", "The gap in r²SCAN+rVV10 is typically 20 to 30% too narrow, by our tests."], "caution": "The crystal's structure or ground state is in some doubt; see the notes after the results.", "values": {"powder_d_pm_per_V": 0.06, "largest_d_with_pump_and_harmonic_polarised_alike_pm_per_V": 0.08, "light_polarised_for_that_d": "at θ = 55° from z and φ = 45° from x", "d_pm_per_V": {"d14": -0.07}, "refractive_indices_for_light_polarised": {"along a": 1.549, "along b": 1.472, "along c": 1.544}, "miller_ratio_pm_per_V": 0.025}, "structure": {"cell": {"a": 4.597, "b": 4.745, "c": 8.902}, "sites": [["P", "4a", 0.3104, 0.1588, 0.0941], ["O", "4a", 0.134, 0.2812, 0.9558], ["O", "4a", 0.2365, 0.2608, 0.2421], ["F", "4a", 0.2192, 0.158, 0.5698]], "relaxed_in": "r²SCAN+rVV10", "starting_structure": "a calculated one from the Open Quantum Materials Database"}, "ground_state": {"method": "r²SCAN+rVV10", "program": "dft", "energy_above_hull_meV_per_atom": 15, "magnetic_order": "none"}, "notes_on_the_results": {"notes": ["The remaining notes are on the crystal's structure and ground state.", "The crystal's relaxation moved far from the starting structure."]}, "run_times": {"this_property": ["r²SCAN DFPT Raman tensors and χ⁽²⁾ with their ground state (16 atoms, 32 k-points, further k-points of its own for the field's response): 18 s on 16 vCPUs (AMD EPYC)."]}}